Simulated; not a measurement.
{"formula": "Sr2Cu3O5", "space_group": "Cmmm", "property": "barrier to an ion's migration", "of": {"ion": "O", "charge": -2, "mechanism": "interstitial", "path": "the easiest"}, "method": {"name": "r²SCAN in a supercell, on paths from nudged elastic bands in the learned potential PET-OMat", "program": "The DFT code, with UPET 0.3.1 and ASE 3.30 for the paths", "known_error": "For insulators' own interstitials we have compared only four barriers with measurements, and plain r²SCAN was 0.2 to 0.4 eV too low for F in three fluorites, and 0.06 for Ag in AgBr; the highest of those barriers is about 1.0 eV; none of those tests was on a magnet."}, "notes": ["The barrier is the least energy, above the lowest form of one isolated interstitial, at which the hops that were found join into an endless path. The energy to make the interstitial, its binding to other defects, and zero-point motion are left out.", "The potential's own figures, the hops' lengths and the size corrections come from structures that the learned potential PET-OMat relaxed and DFT didn't. The potential was trained on PBE, and has no notion of charge.", "Each energy has its own size correction, for the strain between the defect and its periodic copies, which the potential finds in a cell of 320 atoms. By a sum over point charges, the charge's interaction with its copies makes the barrier too high by about 1.3 eV divided by the static permittivity, which wasn't calculated.", "The search follows a limited number of forms and hops, and can miss a lower path.", "Fixed settings of the search for hops, unless a run says otherwise: BFGS relaxes the defect's forms to 0.015 eV/Å or for 150 steps, whichever comes first. Each hop is first relaxed halfway along, in up to 5 of the roomiest ways past the atoms in between. Only hops that may bear on a barrier, and a few more, get a band, by one of those ways. Another way gets one only if its middle lies below that band's top, so a lower way can be missed. A band starts with 5 to 9 images between its ends, and has springs of 1 eV/Å² and the improved tangent. FIRE moves it to 0.3 eV/Å or for 25 steps, and then, with its top image climbing and looser limits for the others, to 0.04 eV/Å or for 80 steps. A band that passes a resting place is split there. A top image that hasn't settled is then moved on its own, by BFGS. A hop is given up if its ends relax to other places, if over 0.12 eV/Å is left on its top image, or if an atom jumps over 2.2 Å between images. In a larger cell BFGS relaxes each form and saddle to 0.01 eV/Å or for 110 steps, with a saddle kept from moving along its unstable mode, or along its band if none is found. It counts as lost there if its fastest atom's distance to one of its 4 nearest neighbours changes by over 0.3 Å. Any band still running 120 minutes into the search is stopped, and so is any relaxation at 180 minutes.", "Fixed settings of the denser bands in PET-OMat: up to 12 hops that still have no saddle, and may decide the easiest path or the barrier that was asked for, get such bands from two starts, and keep the lower. Those have 7 to 35 images between their ends, whatever number the run has set, and springs of 5 eV/Å². FIRE moves them whole for up to 250 steps, and only then do their top images climb, by BFGS. They are given up 220 minutes into the search, and in this potential the search's other two limits on time are 180 minutes longer than usual.", "Fixed settings of DFT's correction of a hop: it takes up to 10 quasi-Newton steps, which start from the potential's force constants and move no atom over 0.2 Å. They end once the next is predicted to change the energy by under 0.02 eV, or 0.06 after the last that is allowed, and that change is added. A saddle whose first forces reach 0.15 eV/Å (rms) is also tested by a step off it, if any step is left.", "The remaining notes are on the crystal's structure and ground state.", "r²SCAN can choose the wrong magnetic order, or give one to a crystal that really has none."], "caution": "Some of these results are doubtful; see the notes after them.", "values": {"barrier_eV": 1.25, "path_crosses_the_crystal": "in the ac plane", "hops_calculated_in_DFT": [{"between": "two like interstitial sites", "atoms_move_in_step": false, "atoms_move_by_Å": [2.62, 2.62], "saddle_above_the_lowest_form_eV": 1.25}, {"between": "two like interstitial sites", "atoms_move_in_step": false, "atoms_move_by_Å": [2.62, 2.62], "saddle_above_the_lowest_form_eV": 1.25}], "neighbours_of_the_ion_that_moves_farthest": {"at_the_limiting_saddle": "2 Cu at 1.83 to 2.03 Å and 2 Sr at 2.43 Å", "nearest_other_atom_there": "O at 2.67 Å", "nearest_Cu_there_had_they_not_moved": "1.66 to 1.94 Å"}, "size_correction_in_the_barrier_eV": -0.03, "by_the_learned_potential_alone": {"barrier_eV": 1.33, "energies_along_the_limiting_hop_without_size_correction_eV": [0.0, 0.47, 1.2, 1.4, 1.35, 1.4, 1.11, 0.26, 0.0], "limiting_hop_bows_by_Å": 0.4}}, "structure": {"cell": {"a": 3.916, "b": 19.346, "c": 3.473}, "sites": [["Sr", "4i", 0, 0.1017, 0], ["Cu", "2c", 0.5, 0, 0.5], ["Cu", "4j", 0, 0.3009, 0.5], ["O", "2d", 0, 0, 0.5], ["O", "4j", 0, 0.203, 0.5], ["O", "4j", 0, 0.3998, 0.5]], "relaxed_in": "r²SCAN", "starting_structure": "a calculated one from the Materials Project"}, "ground_state": {"method": "r²SCAN", "program": "dft", "energy_above_hull_meV_per_atom": 7, "magnetic_order": "antiferromagnetic"}, "notes_on_the_results": {"notes": ["The supercell has 80 atoms and repeats every 10.5 Å, with the crystal's lattice held. The interstitial is made by adding O²⁻, against a uniform background charge, so no polaron goes with it.", "As the potential relaxes it, without DFT, the interstitial is at (0.00, 0.50, 0.00), with 2 Cu at 1.88 Å, 4 Sr at 2.62 Å and 8 O at 2.77 Å.", "In the potential, and before any correction for the cell's size, the limiting hop has a resting place on the way, 0.05 eV below the saddle.", "The supercell's net moment is 0.0 μB with the interstitial at rest, and 0.0 at the saddle. Each was started from one pattern of spins, and other states of the spins or orbitals, which weren't searched, could shift the barrier.", "On the potential's interstitial and saddle, r²SCAN found forces of 0.19 eV/Å (rms). Relaxing them in r²SCAN moved atoms by up to 0.52 Å. That took 1 step for the interstitial and 10 steps for the saddle.", "Of 6 candidate hops, the potential has a finished band for 3. With no correction for the cell's size, it has the limiting hop's top at 1.40 eV. The lowest hop that this calculation left to the potential is one of 3.92 Å along a, with its top at 1.75 eV. Those with no finished band include one of 3.47 Å along c, whose roughly relaxed middle lies at 1.69 eV (though its saddle is probably over 2.04).", "No barrier is given for all three directions, since the search in the learned potential found no path in all three directions among the hops of up to 6.3 Å that it screened. Longer hops, and paths by way of any but the lowest few resting places, weren't tried.", "To the potential this lattice is squeezed, with a mean pressure of 3.8 GPa, which can shift its own values. PET-OMat takes no spins as input, and learned mostly from parallel ones.", "In the supercell the potential has 1.36 eV for the saddle that limits its own easiest path, and on the same structures, with no atom moved, a second potential, MACE-MPA-0, has 1.36 eV.", "The remaining notes are on the crystal's structure and ground state.", "Learned potentials relaxed some other structures of this formula and put them higher, and DFT didn't calculate them, so one may still be lower.", "Without a U, the gap in r²SCAN of a compound with moments on an open d shell can be several times too narrow."]}, "run_times": {"this_property": ["The learned potential PET-OMat, relaxations and nudged elastic bands for an interstitial's hops, then single points of the smaller cell in MACE-MPA-0 (81 atoms, at least 3 paths, minima and saddles relaxed again with 321 atoms): 65 min on 16 vCPUs (AMD EPYC).", "The learned potential PET-OMat, finite-difference Hessian to precondition DFT's steps, 3 runs (81 atoms): 42 to 44 s each on 4 vCPUs (Intel Xeon), summing to 2.1 min.", "r²SCAN single point, 16 runs (81 atoms, 8 k-points, spin-polarised, charged cell): 58 s to 2.1 min each on 16 vCPUs, summing to 21 min.", "Together these used 23 vCPU-hours."]}}